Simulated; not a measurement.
{"formula": "SrSc3(BO3)4", "space_group": "R32", "property": "band gap", "method": {"name": "HSE06, without phonons or spin–orbit coupling", "program": "dft", "known_error": "In our tests HSE06 and r²SCAN disagreed on which magnets are half-metals, as on Co₂MnSi and Co₂FeSi, and we have no test of one spin's gap against measurement."}, "notes": ["HSE06 exaggerates a metal's splitting of the spins, and can make a half-metal of one that really has no such gap, or no moments.", "The calculation keeps the crystal's symmetry, so it could miss a gap that needs orbitals or charges to order, or atoms to pair.", "The remaining notes are on the crystal's structure and ground state.", "Without a U, r²SCAN can turn an insulating oxide or halide with moments into a metal.", "r²SCAN can give a metal moments that are too large, or that the real one lacks, and can choose the wrong order."], "caution": "The crystal's structure or ground state is in some doubt; see the notes after the results.", "values": {"band_gap_eV": 0.0, "gap_of_one_spin_eV": 6.72}, "structure": {"cell": {"a": 9.84, "c": 8.083}, "sites": [["Sr", "3a", 0, 0, 0], ["Sc", "9d", 0.5512, 0, 0], ["B", "3b", 0, 0, 0.5], ["B", "9e", 0.4467, 0, 0.5], ["O", "9e", 0.5871, 0, 0.5], ["O", "9e", 0.8603, 0, 0.5], ["O", "18f", 0.023, 0.2179, 0.1884]], "relaxed_in": "r²SCAN", "starting_structure": "a calculated one from the Alexandria database"}, "ground_state": {"method": "r²SCAN", "program": "dft", "energy_above_hull_meV_per_atom": 40, "band_gap_eV": 0.0, "magnetic_order": "ferromagnetic", "kind_of_order_is_decided_in_this_method": false}, "notes_on_the_results": {"notes": ["It is a half-metal in HSE06: the majority spin has a gap of 6.72 eV, with the Fermi level about 0.4 eV above the gap's lower edge.", "In r²SCAN it is a half-metal too.", "The remaining notes are on the crystal's structure and ground state.", "The magnetic order is undecided, since no order with opposed spins was tried.", "The ground state's Fermi level lies about 0.3 eV below a gap of about 4.9 eV, with 1 hole between them for every 20 atoms. A functional without exact exchange, or a high symmetry, can spread out a carrier that the real crystal traps."]}, "run_times": {"this_property": ["HSE06 single point with band energies (20 atoms, 80 k-points, bands at 5 k-points, spin-polarised): 36 min on 16 vCPUs (AMD EPYC)."]}}